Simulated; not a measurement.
{"formula": "RuIn3", "space_group": "P4_2/mnm", "property": "electronic permittivity and Born charges", "method": {"name": "HSE06 perturbation theory, with the ions held, on the structure from r²SCAN", "program": "dft", "known_error": "In our tests of HSE06 on 19 crystals without moments, the electronic permittivity was typically 2% from the measured one, and at worst 35% too low."}, "notes": ["The structure's stability wasn't tested in HSE06.", "The remaining notes are on the crystal's structure and ground state.", "In an intermetallic compound, boride, carbide or silicide of a transition metal, the gap in r²SCAN can be too wide as well as too narrow."], "caution": "Some of these results are doubtful; see the notes after them.", "values": {"electronic_permittivity": null, "refractive_index": null, "principal_refractive_indices": null, "birefringence": null, "reflectance_below_the_gap": null, "electronic_polarisability_Å3_per_formula_unit": null, "electronic_permittivity_tensor": null, "born_charges_e": null}, "structure": {"cell": {"a": 7.022, "c": 7.298}, "sites": [["Ru", "4f", 0.156, 0.156, 0], ["In", "4c", 0, 0.5, 0], ["In", "8j", 0.3448, 0.3448, 0.2636]], "relaxed_in": "r²SCAN", "starting_structure": "a calculated one from the Materials Project"}, "ground_state": {"method": "r²SCAN", "program": "dft", "energy_above_hull_meV_per_atom": 0, "magnetic_order": "none"}, "notes_on_the_results": {"notes": ["The numbers that follow are only as calculated, and are too unsure to count as results. The response to a field didn't converge with the k-points of our usual mesh, and no finer one was run.", "Electronic permittivity ε∞, with the ions held: 18.77 in the plane of a and b and 19.48 along c, with a mean of 19.01. Well below the gap and above the vibrations, the mean gives a refractive index of 4.360, and the birefringence is 0.081, with the higher index for a field along c.", "Born charges in e, as means over directions: Ru −7.39 (principal values −8.81, −7.17 and −6.18), In1 +2.83 (principal values +1.84, +2.71 and +3.93), In2 +2.28 (principal values +1.14, +2.31 and +3.39).", "Where the gap without exact exchange is narrow or closed, as it is here, HSE06's electronic permittivity can be far off.", "The remaining notes are on the crystal's structure and ground state.", "The crystal's relaxation began in space group P-4n2 with 16 atoms in the primitive cell, and ended within 0.03 Å of the higher symmetry of space group P4_2/mnm."]}, "run_times": {"this_property": ["HSE06 single point (16 atoms, 3×3×3 k-mesh): 76 s on 16 vCPUs (AMD EPYC).", "HSE06 DFPT permittivity and Born charges with their ground state (16 atoms, 3×3×3 k-mesh): 9.7 min on 16 vCPUs (AMD EPYC).", "Together these used 2.9 vCPU-hours."]}}